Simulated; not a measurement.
{"formula": "Ti4Nb2Ga3C3", "space_group": "C2/c", "property": "plasma frequency and Fermi velocity", "method": {"name": "r²SCAN", "program": "The DFT code and BoltzTraP2 26.3.1", "known_error": "In our tests on 28 metals, its plasma frequencies missed the measured ones by 13% in the median and were mostly too high, most of all in the magnets Fe and FeSn, at 1.7 and 2.6 times the measured."}, "notes": ["BoltzTraP2 interpolated the bands from 10773 irreducible k-points. The sums over the Fermi surface are at 300 K, without spin–orbit coupling. The plasma frequency is Drude's, unscreened. All electrons are taken to have one mean free path λ, which isn't calculated. Correlations that make electrons heavier are left out."], "values": {"plasma_frequency_eV": 2.7, "rms_fermi_velocity_1e5_m_per_s": 3.15, "resistivity_times_mean_free_path_1e-16_ohm_m2": 24.1, "lowest_plasma_frequency_eV": 2.49, "highest_plasma_frequency_eV": 2.81, "resistivity_times_mean_free_path_along_best_axis_1e-16_ohm_m2": 22.8, "resistivity_times_mean_free_path_along_worst_axis_1e-16_ohm_m2": 25.0}, "structure": {"cell": {"a": 9.279, "b": 5.359, "c": 13.71, "beta": 103.05}, "sites": [["Ti", "8f", 0.1121, 0.0823, 0.0864], ["Ti", "8f", 0.2207, 0.084, 0.4136], ["Nb", "8f", 0.0539, 0.4161, 0.91], ["Ga", "4e", 0, 0.9317, 0.25], ["Ga", "8f", 0.174, 0.4092, 0.2498], ["C", "4c", 0.25, 0.25, 0], ["C", "8f", 0.0841, 0.2477, 0.5]], "relaxed_in": "r²SCAN", "starting_structure": "a calculated one from the Open Quantum Materials Database"}, "ground_state": {"method": "r²SCAN", "program": "dft", "energy_above_hull_meV_per_atom": 2, "magnetic_order": "none"}, "notes_on_the_results": {"notes": ["The plasma frequency is 2.81 eV along b, 2.80 at 5° from a and 2.49 at 5° from the normal to the ab plane, with a root mean square of 2.70. On their own k-mesh, these sums have 0.39 states per eV and atom at the Fermi level.", "The resistivity times λ is 22.8 × 10⁻¹⁶ Ω m² at 3° from the normal to the ab plane, 24.5 along b and 25.0 at 3° from a, with a harmonic mean of 24.1."]}, "run_times": {"this_property": ["r²SCAN single point with band energies, 25 runs (24 atoms, 144 k-points): from 22 s (bands at 70 k-points) to 3.1 min (bands at 979 k-points) on 16 vCPUs, summing to 35 min.", "BoltzTraP2, band interpolation and Boltzmann transport, 4 runs (24 atoms): from 3 s (8 bands, 70 irreducible k-points) to 8 s (9 bands, 1,357 irreducible k-points) on 4 vCPUs (Intel Xeon), summing to 17 s.", "BoltzTraP2, band interpolation and Boltzmann transport, 2 runs (24 atoms, 9 bands): 32 s (3,589 irreducible k-points) and 5.5 min (10,773 irreducible k-points) on 32 vCPUs (AMD EPYC).", "Together these used 13 vCPU-hours."]}}